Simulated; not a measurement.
{"formula": "La2OS2", "space_group": "P2_1/c", "property": "lattice thermal conductivity", "of": {"temperature_K": 600}, "method": {"name": "the phonons' Boltzmann equation with three-phonon, four-phonon and isotope scattering, and wave-like tunnelling between branches, on forces from r²SCAN", "program": "The DFT code, phono3py 4.13 and FourPhonon 1.3, with our own scripts for the force constants", "known_error": "In our test of r²SCAN near 300 K on 7 crystals with such strongly damped phonons, it was typically a factor of 1.4 from the measured value, and mostly too low."}, "notes": ["The crystal is taken as perfectly ordered, and any mixing of its elements on one kind of site, as in a solid solution, would usually lower the conductivity, and greatly if their masses differ widely.", "The conductivity is a mean over directions, for the perfect lattice as it is at 0 K, whether or not that survives to this temperature.", "The force constants were fitted to the forces in 70 randomly displaced supercells, with Born charges found by perturbation theory with r²SCAN.", "The strongest bonds set the cubic forces' share, which says little of a loosely held atom.", "The carriers' medians are weighted by the heat that each mode carries, and that of the free path needn't be the product of the other two. These medians follow whichever modes still carry the heat, so more scattering can raise them.", "Branches are counted from the lowest at each wavevector.", "The phonons' mesh has 343 wavevectors, and a listed mode's share of the heat is that of all its equivalent wavevectors together. The modes nearest Γ also stand for the longer waves that the mesh misses, so their shares, and those of the lowest frequencies, depend on the mesh.", "Tunnelling between branches is in the conductivity, and is left out of the shares of the heat and of the medians.", "An element's sites are numbered in the order in which the structure lists them.", "Wavevectors q are in the reciprocal axes of the conventional cell.", "The remaining notes are on the crystal's structure and ground state.", "The gap in r²SCAN is typically 20 to 30% too narrow, by our tests."], "caution": "Some of these results are doubtful; see the notes after them.", "structure": {"cell": {"a": 8.712, "b": 7.338, "c": 7.202, "beta": 98.09}, "sites": [["La", "4e", 0.083, 0.1306, 0.3098], ["La", "4e", 0.3606, 0.5558, 0.2474], ["O", "4e", 0.117, 0.0876, 0.65], ["S", "4e", 0.1717, 0.6522, 0.554], ["S", "4e", 0.421, 0.2269, 0.4731]], "relaxed_in": "r²SCAN", "starting_structure": "a calculated one from the Materials Project"}, "values": {"conductivity_W_per_m_K": 1.7, "conductivity_by_axis_W_per_m_K": {"a": 1.6, "b": 1.9, "c": 1.8}, "principal_conductivities_W_per_m_K": [1.5, 1.8, 1.9], "isotopically_pure_conductivity_W_per_m_K": 1.7, "conductivity_in_100_nm_grains_W_per_m_K": 1.4, "conductivity_by_axis_within_one_100_nm_grain_W_per_m_K": {"a": 1.3, "b": 1.6, "c": 1.4}, "frequency_below_which_heat_is_carried_in_100_nm_grains_cm-1": {"50%": 50, "90%": 134}, "percent_of_heat_by_the_lowest_three_branches_in_100_nm_grains": 66, "lattice_thermal_diffusivity_mm2_per_s": 0.99, "isochoric_heat_capacity_MJ_per_m3_K": 1.77, "heat_carriers": {"median_free_path_nm": 19, "median_speed_km_per_s": 2.4, "median_lifetime_ps": 7.2, "percent_of_heat_capacity_that_carries_half_the_heat": 0.72}, "frequency_below_which_heat_is_carried_cm-1": {"50%": 43, "90%": 124}, "percent_of_heat_by_frequency_cm-1": {"0 to 20": 10, "20 to 40": 34, "40 to 60": 27, "60 to 80": 9, "80 to 100": 5, "100 to 120": 5, "120 to 140": 4, "140 to 160": 2, "160 to 180": 1, "over 180": 5}, "percent_of_heat_by_branch": {"1": 27, "2": 23, "3": 24, "4": 3, "5": 3, "6": 1, "7 to 60": 20}, "modes_that_carry_the_most_heat": [{"branch": 3, "at": "q = (0, 1/7, 0)", "equivalent_wavevectors": 2, "frequency_cm-1": 31, "speed_km_per_s": 4.7, "lifetime_ps": 23, "percent_of_heat": 3.7}, {"branch": 3, "at": "q = (0, 0, 1/7)", "equivalent_wavevectors": 2, "frequency_cm-1": 34, "speed_km_per_s": 5.0, "lifetime_ps": 16, "percent_of_heat": 3.0}, {"branch": 3, "at": "q = (1/7, 1/7, 0)", "equivalent_wavevectors": 4, "frequency_cm-1": 42, "speed_km_per_s": 4.6, "lifetime_ps": 11, "percent_of_heat": 2.7}, {"branch": 3, "at": "q = (1/7, 0, 0)", "equivalent_wavevectors": 2, "frequency_cm-1": 26, "speed_km_per_s": 4.7, "lifetime_ps": 20, "percent_of_heat": 2.6}, {"branch": 1, "at": "q = (0, 1/7, 1/7)", "equivalent_wavevectors": 4, "frequency_cm-1": 23, "speed_km_per_s": 2.4, "lifetime_ps": 31, "percent_of_heat": 2.2}, {"branch": 3, "at": "q = (0, 1/7, 1/7)", "equivalent_wavevectors": 4, "frequency_cm-1": 46, "speed_km_per_s": 4.6, "lifetime_ps": 7.8, "percent_of_heat": 2.0}, {"branch": 1, "at": "q = (1/7, 1/7, 0)", "equivalent_wavevectors": 4, "frequency_cm-1": 20, "speed_km_per_s": 2.4, "lifetime_ps": 24, "percent_of_heat": 1.6}, {"branch": 1, "at": "q = (1/7, 0, 0)", "equivalent_wavevectors": 2, "frequency_cm-1": 13, "speed_km_per_s": 2.5, "lifetime_ps": 43, "percent_of_heat": 1.6}], "heat_capacity_weighted_anharmonic_linewidth_percent_of_frequency": 4.4, "cubic_forces_at_classical_thermal_displacements_percent_of_harmonic": 22, "four_phonon_percent_of_heat_carrying_phonons_scattering": 6, "tunnelling_percent_of_conductivity": 19}, "ground_state": {"method": "r²SCAN", "program": "dft", "energy_above_hull_meV_per_atom": 0, "magnetic_order": "none"}, "notes_on_the_results": {"notes": ["The direction of the lowest principal value lies 18° from the normal to b and c.", "The conductivity would be 5% higher without four-phonon scattering, and unchanged in the relaxation-time approximation.", "Our own correction for the longest sound waves, which phono3py's mesh samples poorly, gives 12% of the conductivity.", "The grains' walls are taken to scatter every phonon. The conductivity in grains includes 0.33 W/(m K) of tunnelling, which was calculated again with the walls' scattering added to the modes' widths. The values by axis within one grain include tunnelling.", "Tunnelling isn't calculated again for the mean values without four-phonon scattering and with one isotope of each element, but is held at 0.33 W/(m K).", "By the fitted force constants, the lowest optical mode at Γ is 64 cm⁻¹, with 82% of its kinetic energy on La (77% on La1) and 16% on S (16% on S1); and the lowest mode of the waves that double the cell, at q = (1/2, 0, 0), is 44 cm⁻¹, moving the atoms mostly along c, with 83% of its kinetic energy on La (71% on La1 and 13% on La2) and 11% on S (10% on S1). A mode can be low because its atoms are heavy, so these shares needn't show which atom is held most loosely.", "At 600 K its phonons are strongly damped. Heat then also shifts their frequencies, which is left out, and can change the value by a third or more.", "A separate calculation of its harmonic spectrum, by frozen waves, found no imaginary mode at its own wavevectors.", "The remaining notes are on the crystal's structure and ground state.", "Learned potentials relaxed some other structures of this formula and put them higher, and DFT didn't calculate them, so one may still be lower."]}, "run_times": {"this_property": ["Drawing of randomly displaced supercells: 2 s on 4 vCPUs (Intel Xeon).", "r²SCAN single point, 74 runs: from 8 s (80 atoms, 2 k-points) to 42 s (100 atoms, 6 k-points) on 16 vCPUs (AMD EPYC), summing to 24 min.", "r²SCAN DFPT permittivity and Born charges with their ground state (20 atoms, 36 k-points, further k-points of its own for the field's response): 45 s on 16 vCPUs (AMD EPYC).", "phono3py and FourPhonon, phonon Boltzmann transport with three-phonon scattering and randomly sampled four-phonon processes, after a fit of force constants to given forces (20 atoms, 343 three-phonon q-points): 6.2 min on 16 vCPUs (AMD EPYC).", "Together these used 8.3 vCPU-hours."]}}